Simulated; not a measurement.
{"formula": "CaVSi2O7", "space_group": "C2", "property": "electric field gradients and quadrupole couplings", "method": {"name": "r²SCAN+U (U = 1 eV on V)", "program": "dft", "known_error": "In our tests on 74 crystals, none a known magnet or with a U, 83 quadrupole couplings lay typically 10% from the measured ones, but small ones can be far off, and in four salts with nearly degenerate d orbitals Fe's Mössbauer splittings were mostly 1.6 to 3 times too large."}, "notes": ["The gradients are for atoms at rest. Vzz is the tensor's principal value of largest size. A coupling is the size of eQVzz/h, for the isotope's tabulated quadrupole moment Q (Stone, IAEA, INDC(NDS)-0833, 2021). A site's number counts its element's sites in the structure's order.", "The gradients are those of the magnetic state, whose order, uneven filling of the orbitals or slight distortion can give a site a gradient or an asymmetry that the structure's symmetry forbids. Where it makes a site's atoms differ, the largest is given. An NQR line leaves out the hyperfine field of that order, which would split it.", "The remaining notes are on the crystal's structure and ground state.", "r²SCAN+U can choose the wrong magnetic order, or give one to a crystal that really has none.", "A U can give moments to a compound with one d electron that really has none, as it does the metal SrVO₃, and VO₂, whose ions really pair."], "caution": "The crystal's structure or ground state is in some doubt; see the notes after the results.", "structure": {"cell": {"a": 6.645, "b": 8.261, "c": 4.558, "beta": 99.53}, "sites": [["Ca", "2a", 0, 0, 0], ["V", "2a", 0, 0.6038, 0], ["Si", "4c", 0.2161, 0.2763, 0.4245], ["O", "2b", 0, 0.1993, 0.5], ["O", "4c", 0.1256, 0.7858, 0.27], ["O", "4c", 0.1749, 0.4428, 0.2384], ["O", "4c", 0.2124, 0.6341, 0.7904]], "relaxed_in": "r²SCAN+U (U = 1 eV on V)", "starting_structure": "a calculated one from the Alexandria database"}, "values": {"sites": {"Ca": {"Vzz_1e21_V_per_m2": 5.15, "asymmetry": 0.68, "isotope": "43Ca", "quadrupole_coupling_size_MHz": 5.08, "highest_NQR_line_MHz": 1.04}, "V": {"Vzz_1e21_V_per_m2": 4.08, "asymmetry": 0.12, "Vzz_axis": "at 18° to its shortest bond (to O)", "isotope": "51V", "quadrupole_coupling_size_MHz": 5.13, "highest_NQR_line_MHz": 1.1}, "Si": {"Vzz_1e21_V_per_m2": -3.13, "asymmetry": 0.45}, "O1": {"Vzz_1e21_V_per_m2": 7.26, "asymmetry": 0.37, "isotope": "17O", "quadrupole_coupling_size_MHz": 4.49, "highest_NQR_line_MHz": 1.31}, "O2": {"Vzz_1e21_V_per_m2": 6.95, "asymmetry": 0.58, "isotope": "17O", "quadrupole_coupling_size_MHz": 4.3, "highest_NQR_line_MHz": 1.22}, "O3": {"Vzz_1e21_V_per_m2": 7.33, "asymmetry": 0.54, "isotope": "17O", "quadrupole_coupling_size_MHz": 4.53, "highest_NQR_line_MHz": 1.29}, "O4": {"Vzz_1e21_V_per_m2": 5.39, "asymmetry": 0.2, "isotope": "17O", "quadrupole_coupling_size_MHz": 3.34, "highest_NQR_line_MHz": 0.993}}}, "ground_state": {"method": "r²SCAN+U", "program": "dft", "energy_above_hull_meV_per_atom": 56, "magnetic_order": "ferromagnetic"}, "notes_on_the_results": {"notes": ["By Löwdin's projections, V's d orbitals hold 3.05 electrons, and dxy + dx²−y² − (dxz + dyz)/2 − dz² is +0.52, with z along the axis of Vzz. These counts move charge from anions to cations, so they compare only between sites with like neighbours, and to about 0.03 electron. A positive imbalance makes Vzz more positive, but uneven p orbitals, which aren't counted, often outweigh it.", "The remaining notes are on the crystal's structure and ground state.", "The electrons with a U may settle in several states, and this is the lowest that a search found in this cell."]}, "run_times": {"this_property": ["r²SCAN+U single point with electric field gradients (11 atoms, 384 k-points, spin-polarised): 27 s on 16 vCPUs (AMD EPYC).", "r²SCAN+U single point (11 atoms, 384 k-points, spin-polarised): 35 s on 16 vCPUs (AMD EPYC).", "Together these used 17 vCPU-minutes."]}}